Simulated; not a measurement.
{"formula": "BaLaMnNbO6", "space_group": "P1", "property": "band gap", "method": {"name": "HSE06, without phonons or spin–orbit coupling", "program": "dft", "known_error": "In our tests on 44 magnetic insulators of 3d metals, HSE06 missed the measured gap, mostly an edge of absorption, by 0.7 eV on average, and was usually too wide."}, "notes": ["Whether the gap is direct is judged in the zone of the magnetic cell, which is twice as large as the crystal's primitive cell and folds its bands.", "Excitations within a partly filled d shell can absorb light far below this gap.", "The remaining notes are on the crystal's structure and ground state.", "r²SCAN+U can choose the wrong magnetic order, or give one to a crystal that really has none."], "caution": "The crystal's structure or ground state is in some doubt; see the notes after the results.", "values": {"band_gap_eV": 3.48, "gap_type": "indirect", "least_direct_gap_eV": 3.53, "sizes_of_the_largest_moments_within_atomic_spheres_μB": {"Mn": 4.21}}, "structure": {"cell": {"a": 5.767, "b": 5.76, "c": 5.759, "alpha": 90.42, "beta": 119.45, "gamma": 119.49}, "sites": [["Ba", "1a", 0, 0, 0], ["La", "1a", 0.0035, 0.5163, 0.4869], ["Mn", "1a", 0.5026, 0.2529, 0.75], ["Nb", "1a", 0.5025, 0.7498, 0.2528], ["O", "1a", 0.0226, 0.5321, 0.0577], ["O", "1a", 0.4651, 0.5467, 0.5311], ["O", "1a", 0.4629, 0.9168, 0.95], ["O", "1a", 0.4957, 0.4598, 0.0626], ["O", "1a", 0.5923, 0.0866, 0.4827], ["O", "1a", 0.984, 0.9446, 0.4821]], "relaxed_in": "r²SCAN+U (U = 1.7 eV on Mn)", "starting_structure": "a calculated one from the Alexandria database"}, "ground_state": {"method": "r²SCAN+U", "program": "dft", "energy_above_hull_meV_per_atom": 21, "band_gap_eV": 2.5, "magnetic_order": "antiferromagnetic"}, "notes_on_the_results": {"notes": ["The remaining notes are on the crystal's structure and ground state.", "In rougher runs, whose k-points may differ, another magnetic order lies only 1.7 meV per Mn above the one that is given, and has a gap in r²SCAN+U that is about 0.4 eV narrower."]}, "run_times": {"this_property": ["HSE06 single point with band energies (20 atoms, 24 k-points, bands at 9 k-points, spin-polarised): 57 s on 16 vCPUs (AMD EPYC)."]}}